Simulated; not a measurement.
{"formula": "HgZnSe2", "space_group": "Pna2_1", "property": "self-trapping of a carrier as a small polaron", "of": {"carrier": "hole"}, "method": {"name": "r²SCAN+rVV10 supercell at one k-point, searched from several distortions in PBEsol, with the carrier's self-interaction avoided by taking its energy from an orbital of the distorted, neutral cell and its forces from a run with a twentieth of it", "program": "VASP 6.6.1, with our DFT code for the permittivities", "known_error": "In 34 cases in oxides and halides, of which only three were free holes, it agreed with measurement on whether a carrier traps itself."}, "notes": ["A starting distortion around a single atom was calculated for Se, and for no other element.", "The values leave out spin–orbit coupling.", "The remaining notes are on the crystal's structure and ground state.", "Without spin–orbit coupling, a narrow gap in r²SCAN+rVV10 of a compound of Sb, Te, Hg or Tl can be too wide as well as too narrow."], "caution": "Some of these results are doubtful; see the notes after them.", "values": {"trapping_energy_eV": 0.0}, "structure": {"cell": {"a": 7.162, "b": 8.323, "c": 6.83}, "sites": [["Hg", "4a", 0.0875, 0.1241, 0], ["Zn", "4a", 0.0788, 0.6255, 0.0027], ["Se", "4a", 0.0678, 0.6113, 0.6452], ["Se", "4a", 0.0963, 0.1387, 0.6113]], "relaxed_in": "r²SCAN+rVV10", "starting_structure": "a calculated one from the Alexandria database"}, "ground_state": {"method": "r²SCAN+rVV10", "program": "our DFT code", "energy_above_hull_meV_per_atom": 20, "magnetic_order": "none"}, "notes_on_the_results": {"notes": ["The supercell has 48 atoms, and its images lie 9.9 Å apart. In that cell, at one mean-value k-point, away from Γ, VASP relaxed four starting distortions with PBEsol, in which none bound the hole, and then the likeliest of them with r²SCAN+rVV10. In r²SCAN+rVV10, at that k-point, the undistorted cell's highest filled orbital is 74% on Se, 14% on Hg and 11% on Zn, counting only what lies within spheres about the atoms.", "No self-trapped hole was found. From the likeliest starting structure it spread too far to count as localised in both functionals, even when the forces that it exerts on the atoms were artificially increased. So the trapping energy is given as 0. A large polaron, wider than the cell, isn't ruled out.", "Another form of this crystal is 3 meV per atom lower, so this one may be unstable to a distortion that this supercell can't hold."]}, "run_times": {"this_property": ["Our DFT code, r²SCAN single point, 2 runs (16 atoms): 31 s (36 k-points) and 46 s (96 k-points) on 4 vCPUs (AMD EPYC).", "Our DFT code, r²SCAN single point with band energies (16 atoms, 72 k-points, bands at 93 k-points): 37 s on 16 vCPUs (AMD EPYC).", "Our DFT code, r²SCAN single point with band energies (16 atoms, 72 k-points, bands at 4 k-points): 61 s on 4 vCPUs (AMD EPYC).", "Our DFT code, r²SCAN DFPT Γ-point phonons, permittivity and Born charges with their ground state (16 atoms, 96 k-points, further k-points of its own for the field's response): 5.2 min on 16 vCPUs (AMD EPYC)."]}}